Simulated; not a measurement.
{"property": "adsorption energy", "adsorbate": "O", "adsorbate_name": "oxygen atom", "adsorbate_formula": "O", "surface": "bare NiAl(110)", "series": ["Adsorption of single atoms on bare NiAl(110), changing the element", "Adsorption of OHx on bare NiAl(110), changing the number of H", "Adsorption of O on bare silicides and aluminides, changing the compound"], "definition": "The energy of the slab with one adsorbate, less those of the relaxed clean slab and the free adsorbate, so that a negative one means binding. It has no zero-point, thermal or spin–orbit term.", "method": "Plane-wave PAW DFT, with a dipole correction and Gaussian smearing of 0.2 eV, extrapolated to none. r²SCAN+rVV10 relaxed the slabs at a cutoff of 570 eV with a shifted 2×2 mesh, and their energies are single points with a Γ-centred 3×3 mesh. rev-vdW-DF2, vdW-DF2 and RPBE each relaxed the lowest structure and its references again, with no search of its own (so a looser form may be lower in it) and with the slab scaled to its own lattice, at 510 eV (570 for vdW-DF2). The free adsorbate is in a box, at Γ with 0.01 eV of smearing. The DFT code's cutoffs are the middle of a smooth edge, and its single points have its search for lower electronic states. The slab's runs have no spin, and that with the adsorbate was tested for a magnetic state.", "slab": "The slab was cut from the bulk crystal, with 4 atomic layers. The lowest 2 are held at the bulk's places. Its cell has 32 Ni and 32 Al, and one adsorbate on one side, which is 1.08 per nm².", "search": "The learned potential PET-MAD with D3 and another learned potential proposed poses from 128 starts and 8 further moves. DFT took a few steps in 4 trials, and went on to relax 2. The search didn't look for reactions with the surface or for sites beneath it, which may lie lower. Starts were put in contact, so a barrier may lie between the gas and a structure here.", "known_errors": "Against 21 measured energies of atoms, CH₃, CO and NO on late transition metals, most at a higher coverage than ours, r²SCAN+rVV10 failed our check. It missed them by 0.55 eV on average (23% of their mean), always binding too strongly, and changes between like cases by 0.14 eV (38%). The other methods' errors in the energies were 20% in rev-vdW-DF2, 8% in vdW-DF2 and 8% in RPBE. For CO and NO alone r²SCAN+rVV10's error was 51%, and it put CO on another site on 4 of 5 metals where it is measured on top. Against the RPA on its own structures, on Cu, Ru, Mo and TiN, r²SCAN+rVV10 bound molecules more strongly by 0.42 eV on average (44%, in 38 cases), and atoms and radicals by 0.45 eV (12%, in 17). rev-vdW-DF2 did so by 21% and 13%. In 70 random cases, two searches that were at least as thorough as this one differed by over 0.05 eV in five (by up to 1.2 eV, or about 50%), and in a sixth only one of them found a minimum with the molecule whole. So a lower structure is missed in a few per cent or more. In 25 cases, 1.3 to 2 times the area moved the energy by 0.02 eV on average (1%), and 0.19 at most. On ten metallic faces two more held layers moved CO's and O's energies by 0.06 eV on average (2%), and by 0.13 at most.", "adsorption_energy_eV": {"r²SCAN+rVV10": -6.11, "rev-vdW-DF2": -6.3, "vdW-DF2": -6.09, "RPBE": -5.67}, "the_same_from_half_of_O2_eV": {"r²SCAN+rVV10": -3.28, "rev-vdW-DF2": -3.22, "vdW-DF2": -3.4, "RPBE": -2.77}, "in_r²SCAN+rVV10": {"geometry": {"about": "A bond here is a distance within 0.4 Å of the sum of two covalent radii, or 0.3 Å with H.", "binding": "It is bonded to 2 Al and 1 Ni of the surface, in a hollow with no atom of the next layer beneath it.", "bonds_to_the_surface": {"adsorbate O to surface Al": {"ang": [1.8, 1.8], "bond_index_ICOBI": [0.6, 0.6]}, "adsorbate O to surface Ni": {"ang": [1.96], "bond_index_ICOBI": [0.25]}}, "height_of_its_lowest_O_over_the_outermost_Al_and_Ni_ang": 1.1, "largest_move_in_the_slab_but_for_H_ang": {"Ni": 0.16}, "shortest_distance_to_its_periodic_images_ang": 9.9}, "parts_of_the_energy_eV": {"straining_the_slab": 0.19, "joining_the_two_in_those_shapes": -6.3}, "rVV10's_term_within_the_whole_eV": -0.08, "bader_charges_e": {"net_on_the_adsorbate's_atoms": -1.57, "at_its_closest_bonds_before_and_after": {"surface Al": [1.51, 1.89], "surface Ni": [-1.81, -1.17]}}, "work_function_clean_and_covered_eV": [4.87, 4.93], "d_band_centre_of_the_clean_site_from_the_fermi_level_eV": {"Ni": -1.65}, "moments_muB": {"free_adsorbate": 2.0, "clean_slab": 0.0, "slab_with_the_adsorbate": 0.0, "of_which_on_the_adsorbate_by_hirshfeld": 0.0}, "vibrations": {"about": "Harmonic and unscaled. The slab is fixed but for atoms bonded to the adsorbate (unless 6.5 or more times as heavy as their partner), so some modes are partly the slab's. The zero-point change is with all of it fixed. The adsorbed list has only modes with over 12% of their kinetic energy on the adsorbate. Modes against the surface are rough, and those under 100 cm⁻¹ aren't listed.", "adsorbed_per_cm": [637, 619], "change_of_zero_point_energy_on_adsorption_eV": 0.08}, "other_relaxed_structures": [{"binding": "It is bonded to 2 Al and 2 Ni of the surface.", "closest_bonds": ["adsorbate O to surface Al, 1.93 Å", "adsorbate O to surface Al, 1.93 Å"], "energy_from_the_same_zero_eV": -5.51}], "structure": {"about": "In Å, from the slab's nearest atom, with z along the outward normal.", "cell_ang": [[11.43, 0.0, 0.0], [-5.715, 8.082, 0.0], [0.0, 0.0, 23.0]], "adsorbate": ["O -1.43 0.59 0.92"], "nearest_atoms_of_the_slab": ["Al 0.00 0.00 0.00", "Al -2.85 0.00 0.00", "Ni -1.43 2.18 -0.23", "Ni -1.42 -2.09 -0.34", "Ni -1.43 -0.02 -2.23", "Ni -4.32 2.04 -0.32", "Ni 1.48 2.04 -0.32", "Al -0.01 2.03 -2.18", "Al -2.85 2.03 -2.18", "Al 0.04 4.10 -0.10"]}}, "as_the_other_functionals_relaxed_it": {"rev-vdW-DF2": {"lattice_longer_by_percent": 0.8, "bond_from_its_O_to_Al_ang": 1.81}, "vdW-DF2": {"lattice_longer_by_percent": 2.8, "bond_from_its_O_to_Al_ang": 1.81}, "RPBE": {"lattice_longer_by_percent": 2.1, "bond_from_its_O_to_Al_ang": 1.83}}, "orbital_levels_from_the_vacuum_eV": {"about": "An empty level within 1.2 eV of the vacuum is left out.", "r²SCAN+rVV10": {"free_adsorbate": {"highest_filled": -7.89, "lowest_empty": -5.43}}}, "runs_below": "They are those on the slab with its adsorbate, and any that ran out of memory. The references' had like inputs, and are left out with their warnings. The first steps were stopped after six on purpose, which the DFT code can call a failure.", "run_times": ["relaxations with a learned potential, and not DFT (65 atoms): 5 s on one shared H100.", "search for poses with the learned potential PET-MAD-S 1.6.0 and D3 (65 atoms): 231 s on 16 vCPUs (AMD EPYC).", "r²SCAN+rVV10 first steps from several poses in the DFT code (65 atoms): 258 s on 8 vCPUs (AMD EPYC).", "r²SCAN+rVV10 relaxation (65 atoms): 88 s on 8 vCPUs (AMD EPYC).", "r²SCAN+rVV10 forces at displaced structures, for vibrations, in the DFT code (65 atoms): 683 s on 8 vCPUs (AMD EPYC).", "r²SCAN+rVV10 single point, 2 runs (65 atoms): 216 to 1,224 s each on 8 vCPUs (AMD EPYC).", "rev-vdW-DF2 relaxation (65 atoms): 32 s on 8 vCPUs (AMD EPYC).", "rev-vdW-DF2 single point (65 atoms): 51 s on 8 vCPUs (AMD EPYC).", "vdW-DF2 relaxation (65 atoms): 74 s on 8 vCPUs (AMD EPYC).", "vdW-DF2 single point (65 atoms): 68 s on 8 vCPUs (AMD EPYC).", "RPBE relaxation (65 atoms): 34 s on 8 vCPUs (AMD EPYC).", "RPBE single point (65 atoms): 46 s on 8 vCPUs (AMD EPYC)."]}